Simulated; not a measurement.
{"formula": "SrYAgSe3", "space_group": "C2/m", "property": "relaxed structure and formation energy", "method": {"name": "r²SCAN+rVV10", "program": "dft"}, "notes": ["A learned potential took the relaxation's first steps, and DFT finished it. No distortion of lower symmetry was looked for, except any that an order of spins or orbitals brings, so the crystal may be unstable against one.", "The hull is built from a list of measured and predicted phases of these elements, in the same method. Most of those were relaxed by a learned potential and then loosely by DFT, which in a few left the potential's cell as it was.", "In our tests the cohesive energies of 22 transition metals missed by 0.4 eV per atom on average, and a compound carries its elements' errors in proportion.", "A label such as Se1 counts that element's sites, in the structure's order.", "r²SCAN+rVV10 puts Cu's and Ag's filled d levels too high, so such a compound's gap is typically 0.6 to 1.1 eV too narrow, and can close."], "values": {"formation_energy_eV_per_atom": -1.752, "energy_above_hull_meV_per_atom": 11, "cohesive_energy_eV_per_atom": 4.68, "band_gap_eV": 1.02, "gap_is_direct": false, "least_direct_gap_eV": 1.07, "density_g_per_cm3": 5.59, "volume_Å3_per_atom": 25.8, "magnetic_order": "none", "dimensions_of_bonding": 3, "is_polar": false, "nearest_neighbours_Å": {"Ag–Se": 2.63, "Y–Se": 2.86, "Sr–Se": 3.09}, "neighbours": {"Ag": "5 Se (4 at 2.63 to 2.74 and 1 at 3.50 Å)", "Sr": "7 Se at 3.09 to 3.26 Å", "Y": "6 Se (4 at 2.86, 1 at 2.88 and 1 at 2.90 Å) [YSe₆ octahedron, angles 85 to 97°]", "Se1": "2 Ag at 2.63 Å (180° apart) and 4 Sr at 3.09 Å", "Se2": "4 Ag at 2.71 Å and 2 Y at 2.90 Å", "Se3": "3 Y (2 at 2.86 and 1 at 2.88 Å), 2 Sr at 3.17 Å and 1 Ag at 3.50 Å", "Se4": "1 Ag at 2.74 Å, 2 Y at 2.86 Å and 3 Sr (2 at 3.22 and 1 at 3.26 Å)"}, "shortest_distances_of_other_pairs_Å": {"Ag–Ag": 3.55, "Ag–Y": 3.56, "Ag–Sr": 3.82}, "lowest_mixture_of_other_formulas": [{"formula": "SrY2Se4", "space_group": "Pnma", "share_of_atoms": 0.583, "formation_energy_eV_per_atom": -2.282, "structure_is_from": "the Materials Project"}, {"formula": "Ag2Se", "space_group": "P2_12_12_1", "share_of_atoms": 0.25, "formation_energy_eV_per_atom": -0.125, "structure_is_from": "the Materials Project"}, {"formula": "SrSe", "space_group": "Fm-3m", "share_of_atoms": 0.167, "formation_energy_eV_per_atom": -2.388, "structure_is_from": "the Materials Project"}], "energy_above_that_mixture_meV_per_atom": 8}, "structure": {"cell": {"a": 18.014, "b": 4.109, "c": 8.591, "beta": 103.2}, "sites": [["Ag", "4i", 0.0277, 0, 0.7119], ["Sr", "4i", 0.3684, 0, 0.9287], ["Y", "4i", 0.335, 0, 0.4121], ["Se", "2a", 0, 0, 0], ["Se", "2d", 0, 0.5, 0.5], ["Se", "4i", 0.1714, 0, 0.3595], ["Se", "4i", 0.1824, 0, 0.8259]], "relaxed_in": "r²SCAN+rVV10", "before_relaxation": {"source": "a calculated one from the Open Quantum Materials Database", "space_group": "C2/m", "cell": {"a": 18.12, "b": 4.132, "c": 8.663, "beta": 103.03}, "sites": [["Ag", "4i", 0.0292, 0, 0.7122], ["Sr", "4i", 0.3689, 0, 0.927], ["Y", "4i", 0.3346, 0, 0.4107], ["Se", "2a", 0, 0, 0], ["Se", "2d", 0, 0.5, 0.5], ["Se", "4i", 0.1716, 0, 0.361], ["Se", "4i", 0.1831, 0, 0.8274]]}}, "notes_on_the_results": {"notes": ["Through its 5 Se, Ag shares edges with 1 Ag, 4 Sr and 4 Y, and corners with 5 Ag (Ag–Se–Ag 98 to 180°), 1 Sr and 1 Y. Through its 7 Se, Sr shares faces with 2 Sr, edges with 4 Ag, 3 Sr and 4 Y, and corners with 1 Ag, 2 Sr and 4 Y. Through its 6 Se, Y shares edges with 4 Ag, 4 Sr and 4 Y, and corners with 1 Ag, 4 Sr and 1 Y (Y–Se–Y 180°).", "The formation energy is relative to fcc Ag, fcc Sr (ferromagnetic in r²SCAN+rVV10, unlike the real metal; the moments lower that metal by about 8 meV per Sr atom), hcp Y (ferromagnetic in r²SCAN+rVV10, unlike the real metal; the moments lower that metal by about 40 meV per Y atom) and trigonal Se.", "The crystal lies 11 meV per atom above another structure of this formula, one from Alexandria in space group P2_1/m. That structure has a formation energy of −1.763 eV per atom and 25.9 Å³ per atom, and is listed with 12 atoms in its primitive cell. On its own mesh of k-points, that structure's gap is 1.2 eV in r²SCAN+rVV10.", "No moments survive from a start with parallel spins.", "The band gap is indirect, from Γ to the zone-boundary point k = (1, 0, 0). The least direct gap lies at the zone-boundary point k = (1, 0, 0). Here k is in the reciprocal axes of the conventional cell."], "on_the_method": {"known_error": "On compounds with a large volume per atom in our tests, it missed measured formation enthalpies by 0.06 eV per atom and volumes by 1.7% on average. Its competing phases and elements may have used any of our builds. Put on one zero, their energies agreed within 0.13 meV per atom in nine of ten, but about one magnetic run in fifty ended in another state."}}, "run_times": {"relaxation_and_ground_state": ["The learned potential PET-MAD, first guess at the structure, which DFT may not use (12 atoms): 17 s on 4 vCPUs (AMD EPYC).", "r²SCAN+rVV10 single point (12 atoms, 36 k-points, spin-polarised): 19 s on 4 vCPUs (AMD EPYC).", "r²SCAN+rVV10 single point (12 atoms, 144 k-points): 11 s on 16 vCPUs (AMD EPYC).", "r²SCAN+rVV10 relaxation (12 atoms, 36 k-points, 6 steps): 12 s on 16 vCPUs (AMD EPYC).", "r²SCAN+rVV10 single point with band energies (12 atoms, 36 k-points, bands at 64 k-points): 9 s on 16 vCPUs (AMD EPYC).", "r²SCAN+rVV10 single point with band energies (12 atoms, 36 k-points, bands at 11 k-points): 12 s on 4 vCPUs (AMD EPYC).", "Together these used 12 vCPU-minutes."]}}